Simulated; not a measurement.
{"formula": "La5Ge2P2", "space_group": "Cmce", "property": "optical response and colour of a metal", "method": {"name": "r²SCAN+rVV10", "program": "dft", "known_error": "In our tests on 21 metals, its reflectance near 633 nm missed the measured one by 4 percentage points in the median, but by 19 to 28 in copper, TiN and AuAl₂, and in an earlier test by 38 in VN."}, "notes": ["The spectrum is that of independent particles, without local fields or spin–orbit coupling. The free electrons' damping isn't calculated, but taken as 0.1 eV. The transitions between bands are smeared by 0.1 eV, and their lifetimes, which would smooth peaks and dips, are left out.", "A reflectance is a flat surface's at normal incidence, and the colour is that of its mirror reflection in daylight. They and ε are means over polarisations. The film is free-standing and has that mean ε, and the sunlight is AM1.5G. The sphere is far smaller than the wavelength, and a value for a range is a mean over photon energy. The dip is the lowest clear local minimum from 390 to 750 nm, and its place is only rough.", "r²SCAN+rVV10 misplaces the f levels of La, so the transitions from or to them are unreliable.", "The lowest plasmon is taken as the first energy at which ε₁ rises through zero with an ε₂ under 2, or under 5 if that zero is sharp. The strongest peak of energy loss can lie far higher. Over 8 eV ε₁ often grazes zero, so the plasmon can be many eV wide, and another zero could have counted. Its energy hasn't been tested against measurement."], "values": {"unscreened_plasma_energy_of_free_electrons_eV": 1.85, "least_unscreened_plasma_energy_over_polarisations_eV": 1.61, "polarisation_of_plasmon_and_onset": "along b", "lowest_plasmon_eV": 13.98, "interband_onset_eV": null, "reflectance_percent": {"450 nm": 40, "550 nm": 38, "633 nm": 41, "650 nm": 41}, "permittivity_at_633_nm": {"ε1": 5.5, "ε2": 13}, "dip_in_reflectance": {"wavelength_nm": 570, "reflectance_percent": 38}, "interband_ε2": {"0.5 eV": 46, "0.75 eV": 24, "1 eV": 16, "1.25 eV": 14, "1.5 eV": 12, "2 eV": 12, "3 eV": 13, "5 eV": 8.8}, "colour_CIELAB": {"L*": 68, "a*": 2, "b*": -2, "C*": 3}, "sunlight_absorbed_by_an_opaque_piece_percent": 56, "daylight_through_a_10_nm_film_percent": 37, "width_of_hyperbolic_range_eV": 0.0, "absorption_of_a_small_sphere_in_water_um2_per_um3": {"400 to 700 nm": 14, "700 to 1350 nm": 7.9}, "mean_interband_ε2_from_800_to_2500_nm": 20}, "structure": {"cell": {"a": 15.088, "b": 7.968, "c": 8.099}, "sites": [["La", "4a", 0, 0, 0], ["La", "16g", 0.1433, 0.1756, 0.3319], ["Ge", "8f", 0, 0.1193, 0.62], ["P", "8d", 0.1997, 0, 0]], "relaxed_in": "r²SCAN+rVV10", "starting_structure": "a guess, made by putting other elements into a known structure and scaling its cell"}, "ground_state": {"method": "r²SCAN+rVV10", "program": "dft", "energy_above_hull_meV_per_atom": 51, "magnetic_order": "none"}, "notes_on_the_results": {"notes": ["The free electrons' plasma energy is 1.85 eV (1.9 along a, 2.0 along b and 1.6 along c). The plasmon is given for light polarised along b, where the crystal conducts best. That polarisation's ε₁ first rises through zero at 1.07 eV, but with an ε₂ of 12 that is too damped to count as a plasmon. The lowest zero that is sharp, or has little loss, is the plasmon at 13.98 eV.", "For light polarised along b, the ε₂ of the transitions between bands is already over 1 at 0.3 eV, the lowest energy that is looked at, so no onset is given. A clear window, in which it stays under 1 just above the plasmon, is looked for only where the plasmon lies under 5 eV.", "At 633 nm, depending on the polarisation, it reflects 38% along a, 43% along b and 41% along c, a contrast of 5 points.", "The absorption of a small sphere of it in water has no strong, clear peak between 0.5 and 5 eV, but rises to 53 μm² per μm³ by 5 eV. The sphere's plasmon needs ε₁ near −3.5 and a small ε₂.", "From 3.93 eV to 5.65 eV, ε₁ is negative for one polarisation and positive for another, and that is the widest of several such stretches. But to count as hyperbolic it has to be larger in size than ε₂ in both, and no such range is 0.05 eV wide. Within that stretch it comes nearest at 5.40 eV, where ε is −1.4 + 8.2i along a, 1.1 + 7.8i along b and −0.14 + 9.1i along c."]}, "run_times": {"this_property": ["r²SCAN+rVV10 single point with independent-particle optics (18 atoms, 144 k-points, 36-point k-mesh for the optics, 347 bands, k·p interpolation between the k-points): 1.9 min on 16 vCPUs (Intel Xeon)."]}}